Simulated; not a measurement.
{"property": "core-level binding energies and their shifts (XPS)", "surface": "α-cristobalite SiO₂(101) with 4.9 single silanols per nm²", "species": "What this step leaves on the surface.", "step": "First ligand exchange, on α-cristobalite SiO₂(101) with 4.9 single silanols per nm²: MnCp₂ binds at O–H and loses Cp as CpH", "equation": "O–H* + MnCp₂ → O–Mn(C₅H₅)* + CpH", "notation": "A star marks what is bound to the surface. Cp is cyclopentadienyl.", "molecules": ["MnCp₂, bis(cyclopentadienyl)manganese", "CpH, cyclopentadiene"], "structure_from": "r²SCAN+rVV10 in our DFT code relaxed it, after a search with a learned potential. In that functional the step's energy is -0.57 eV, where a negative one is downhill. That doesn't show that the step occurs, and the product may have lower forms.", "series": ["Core levels after a step on several surfaces: MnCp₂ binds at X–H and loses Cp as CpH, changing the surface", "Core levels after a step on α-cristobalite SiO₂(101) with 4.9 single silanols per nm²: M(C₅H₅)₂ binds at O–H and loses Cp as CpH, changing the central atom M", "Core levels after a step on α-cristobalite SiO₂(101) with 4.9 single silanols per nm²: MnL₂ binds at O–H and loses L as HL, changing the ligand L"], "slab": "The slab was cut from the bulk crystal, with two sheets of tetrahedra. Its lowest layers are held at the bulk's places, and their cut bonds are capped with H. Its top was annealed with the learned potential PET-MAD-S 1.6, and r²SCAN+rVV10 then chose among several forms. Here its cell has 64 O, 32 Si, 20 H, Mn and 5 C in all, on 1.63 nm², which makes 0.61 of the added species per nm².", "definition": "A binding energy is the energy that takes one electron out of that atom's core shell, with the other electrons relaxed and the nuclei held, as in the main line of an X-ray photoelectron spectrum (XPS). It counts from the clean face's vacuum level, with the substrate's own lines held where they are on the clean face, as spectra are aligned in practice. A measured spectrum counts from the sample's Fermi level, and so lies several eV lower, so it's the distances between the lines here, the substrate's included, that compare with one. A shift is this line less the other, so that a positive one is a higher binding energy. Its initial-state part is the change in the depth of the shell's Kohn–Sham level without a hole, and its final-state part is the rest, which is negative where the hole is better screened. Satellites, multiplets and vibrations are left out.", "method": "Plane-wave PAW DFT in VASP 6.6.1, in r²SCAN, HSE06 and PBEsol, all on that one structure, with a cutoff of 450 eV, real-space projectors, Gaussian smearing of 0.05 eV, the Γ point, and the Coulomb kernel cut off across the vacuum. The PAW files are O, Si_GW, H, Mn_sv and C. Each energy is the difference of two self-consistent total energies, with and without the hole (ΔSCF). The hole is spherical and has no spin, and the rest of the core is frozen. The runs are spin-polarised, with the total moment held at 5 μB. The electron leaves the slab. Our own classical correction turns the thin slab, with a hole in every cell, into a thick solid with one hole. It treats the hole as a charge in a layered dielectric (after Komsa and Pasquarello, Phys. Rev. Lett. 110, 095505, 2013), whose permittivity is the slab's own answer to a field in r²SCAN. With a hole the bands' fillings are held, with few or no empty bands, so VASP's warnings of too few bands and of their order are expected. The energy is minimised until a step gains under 3 meV, or for at most 21 steps (twice, if those still gain over 30), in PBEsol from the ground state's orbitals, and then in each other functional from the last one's. That aims at the state which grows out of the ground state, though where the hole pulls an empty level down, electrons can drift into it. Charges are Bader's, from critic2, and count the hole's own. They're only a rough guide to a shift, since a hole makes its atom's basin swell, and the border between two atoms of one element moves easily. So a species' gain of Bader electrons overstates what the hole draws from the slab, most of all where its atom is bonded to the surface. A bond here is a distance within about 0.4 Å of the sum of two covalent radii.", "scale": "The calculation gives only differences, so each functional is made to match one measured line of each element, which no shift depends on: Mn 2p3/2 at 638.7 eV from the Fermi level in ferromagnetic MnP (as given by Grosvenor, 2008), with HSE06 made to match r²SCAN on Mn(MeCp)(CO)3 gas instead; C 1s at 290.84 eV in CH4 gas (as given by Wang and Chong, 2025); O 1s at 539.9 eV in H2O gas (as given by Ozaki et al., 2016); Si 2p3/2 at 107.1 eV in SiH4 gas (our estimate from the 107.3 eV that Ozaki et al., 2016 give for Si 2p, which we take for the doublet's centre). ", "known_errors": "Our lab check was on OH, water and small molecules on oxides, half of them on TiO₂. r²SCAN missed 14 measured shifts between two lines of one element in one sample by 0.30 eV on average, or 11% of their mean size (HSE06 by 0.31 eV and PBEsol by 0.29 eV), and by 1.1 at most, and had the right sign in 14 of the 14 of 0.2 eV or more. It missed 4 distances between lines of unlike elements by 0.34 eV on average, or 0.16% (HSE06 by 0.26 eV and PBEsol by 0.53 eV), and by 0.5 at most. That met our own marks. It had no case like this one, with such a species on this sort of substrate, so these values' errors may be larger. A transition metal's own line in a compound is less sure: r²SCAN missed 6 measured shifts of Ti, Cr, Fe and Co between gases by 0.45 eV on average, or 18% (HSE06 by 0.30 eV). The scale of Mn is set in a metallic crystal, and carries over to other materials less well. On such scales r²SCAN's binding energies of gases were off from measurements by -0.1 to +0.1 eV for Sn, -1.2 to -0.3 eV for Ti, -1.1 to -0.3 eV for Cr, +0.3 to +0.4 eV for Fe and +0.2 to +0.9 eV for Co (at most 0.3%), and no other element was tested. A distance between such a line and another element's has that error too, and shifts between like compounds should be surer. On the molecules by which we chose the PAW files, r²SCAN's shifts differed on average from those of all-electron PySCF, whose whole core relaxes, by 0.05 eV for C (1%; 10 molecules; 0.03 eV in the final-state part alone), 0.03 eV for O (2%; 8 molecules; 0.05 eV in the final-state part alone) and 0.18 eV for Si (7%; 6 molecules; 0.11 eV in the final-state part alone). No all-electron calculation has tested the frozen core of Mn. In tests on a few insulators and semiconductors, a line moved by 0.03 eV on average and 0.16 at most with the holes twice as far apart, at the same coverage (21 holes, in PBEsol); by 0.03 eV on average and 0.10 at most with a thicker slab (9 holes, in PBEsol); by 0.01 eV on average and 0.08 at most with a finer k-mesh (15 holes, in PBEsol); by 0.03 eV on average and 0.13 at most with a cutoff of 600 eV and exact projectors (9 holes, in r²SCAN). Between our thin slabs of one compound, the distance of the substrate's own lines from each other varies by up to about 0.4 eV (0.7 in SrTiO₃). No shift of a surface species from a free molecule was checked against measurements, and such a one also has the error of the face's vacuum level. The lines are for this coverage, and include the field of the species in the other cells. In three PBEsol tests outside metals, a quarter of the coverage moved a line by 0.14 to 0.37 eV, or 14 to 27% of the species' change to the vacuum level. A line also depends on its structure: bonds 0.02 Å shorter moved one molecule's Hf 4f by 0.22 eV.", "substrate": {"about": "Its own lines are of a hole on one atom near the clean slab's middle, which is only 4 Å under its outermost atoms, moved by their initial-state shifts to the mean of that element's atoms there.", "binding_energy_eV": {"Si 2p3/2": {"r²SCAN": 108.64, "HSE06": 108.69, "PBEsol": 108.4}, "O 1s": {"r²SCAN": 537.97, "HSE06": 537.95, "PBEsol": 537.94}}, "electronic_permittivity_in_the_slab's_middle_in_r²SCAN": 2.2, "change_of_the_vacuum_level_from_the_clean_face's_in_r²SCAN_eV": -0.08}, "lines": [{"line": "Mn 2p3/2", "atom": "Mn1", "which_is": "Mn in C5H5Mn, bonded to 5 C, and to 2 O of the surface", "atoms_like_it_with_itself": 1, "bond_lengths_ang": {"C": [2.33, 2.34, 2.35, 2.37, 2.39], "surface O": [1.94, 2.31]}, "height_over_the_clean_face's_outermost_heavy_atom_ang": 0.9, "doubt": "Its energy was slow to settle, probably as electrons drifted into a level that the hole pulls down. So every functional's value may include some or all of that transfer, and a measured line may be split, or lie higher. The atom has a moment, so its measured line is split by the hole's spin, and this is only about the mean of those parts.", "binding_energy_eV": {"r²SCAN": 646.27, "HSE06": 646.57, "PBEsol": 646.23}, "shifts": [{"from": "free Mn(MeCp)(CO)3's Mn bonded to 8 C", "eV": {"r²SCAN": 0.23, "HSE06": 0.52, "PBEsol": 0.05}, "initial-state_part_in_r²SCAN_eV": -0.89, "final-state_part_in_r²SCAN_eV": 1.12}], "in_r²SCAN": {"bader_charge_without_and_with_the_hole_e": [1.38, 1.49], "species'_gain_of_bader_electrons_with_the_hole": 0.27, "moment_without_and_with_the_hole_muB": [4.22, 3.64], "correction_for_the_hole's_images_already_included_eV": 2.25}}, {"line": "C 1s", "atom": "C2", "which_is": "C in C5H5Mn, bonded to H, 2 C and Mn", "atoms_like_it_with_itself": 5, "bond_lengths_ang": {"H": [1.08], "C": [1.42, 1.42], "Mn": [2.37]}, "height_over_the_clean_face's_outermost_heavy_atom_ang": 3.2, "binding_energy_eV": {"r²SCAN": 289.71, "HSE06": 289.76, "PBEsol": 289.84}, "shifts": [{"from": "free CH4's C bonded to 4 H", "eV": {"r²SCAN": -1.13, "HSE06": -1.08, "PBEsol": -1.0}, "initial-state_part_in_r²SCAN_eV": 0.89, "final-state_part_in_r²SCAN_eV": -2.02}], "in_r²SCAN": {"bader_charge_without_and_with_the_hole_e": [-0.1, -1.26], "species'_gain_of_bader_electrons_with_the_hole": 0.11, "range_of_the_like_atoms'_initial-state_shifts_from_this_one_eV": [-0.07, 0.08], "correction_for_the_hole's_images_already_included_eV": 2.34}}, {"line": "O 1s", "atom": "O3", "which_is": "surface O bonded to H and Si, and to Mn of the species", "atoms_like_it_with_itself": 1, "bond_lengths_ang": {"H": [0.96], "Si": [1.65], "species Mn": [2.31]}, "height_over_the_clean_face's_outermost_heavy_atom_ang": 0.1, "binding_energy_eV": {"r²SCAN": 539.2, "HSE06": 539.24, "PBEsol": 539.07}, "shifts": [{"from": "the substrate's own line", "eV": {"r²SCAN": 1.23, "HSE06": 1.29, "PBEsol": 1.13}, "initial-state_part_in_r²SCAN_eV": 1.03, "final-state_part_in_r²SCAN_eV": 0.2}], "in_r²SCAN": {"bader_charge_without_and_with_the_hole_e": [-1.45, null], "correction_for_the_hole's_images_already_included_eV": 2.1}}, {"line": "O 1s", "atom": "O4", "which_is": "surface O bonded to Si, and to Mn of the species", "atoms_like_it_with_itself": 1, "bond_lengths_ang": {"Si": [1.59], "species Mn": [1.94]}, "hydrogen_bonds": ["accepted from O, 2.15 Å from the H"], "height_over_the_clean_face's_outermost_heavy_atom_ang": -0.4, "binding_energy_eV": {"r²SCAN": 536.21, "HSE06": 536.16, "PBEsol": 536.31}, "shifts": [{"from": "the substrate's own line", "eV": {"r²SCAN": -1.77, "HSE06": -1.79, "PBEsol": -1.63}, "initial-state_part_in_r²SCAN_eV": -1.14, "final-state_part_in_r²SCAN_eV": -0.63}], "in_r²SCAN": {"bader_charge_without_and_with_the_hole_e": [-1.52, -0.87], "correction_for_the_hole's_images_already_included_eV": 2.06}}], "agreement_of_the_functionals": {"shifts_whose_sign_they_agree_on": 3, "shifts_whose_sign_they_disagree_on": 0, "other_shifts_within_0.1_eV_of_zero_in_one_or_more": 1, "their_mean_span": "0.23 eV, or 21% of the shifts' mean size"}, "clean_face's_top_atoms'_binding_energies_in_r²SCAN_eV": ["O bonded to H and Si, 0.3 Å deep: 538.52", "O bonded to 2 Si, 1.3 Å deep: 538.13", "O bonded to 2 Si, 1.9 Å deep: 538.04", "O bonded to 2 Si, 2.9 Å deep: 537.98"], "structure": {"about": "In Å, with z along the outward normal. The atoms with lines are numbered, and the rest of the species and the slab's nearest atoms follow.", "cell_ang": [[12.857, 0.0, 0.0], [-2.052, 12.692, 0.0], [0.0, 0.0, 22.0]], "atoms": ["Mn1 0.00 0.00 0.00", "C2 -0.65 -0.21 2.27", "O3 1.99 0.74 -0.90", "O4 -1.28 0.57 -1.34", "C 0.76 -0.06 2.21", "C -1.00 -1.43 1.64", "C 0.20 -2.03 1.17", "C 1.28 -1.20 1.54", "H 1.33 0.75 2.63", "H -1.34 0.49 2.72", "H -2.00 -1.82 1.51", "H 0.28 -2.97 0.64", "H 2.33 -1.41 1.36", "H 2.71 0.24 -0.49", "Si -1.52 -0.20 -2.71", "Si 2.29 1.40 -2.38", "H -1.56 2.68 -1.03", "O 0.94 2.20 -2.72", "O -0.98 0.75 -3.93", "O 3.56 2.39 -2.28", "O -0.69 -1.61 -2.77", "O 2.52 0.24 -3.47", "O -3.05 -0.66 -3.02", "O 2.48 -2.83 -1.21", "H 3.40 -2.82 -0.92", "O -1.75 3.63 -1.00", "Si -0.21 2.17 -3.87"]}, "run_times": ["the ground state of a slab in VASP, in PBEsol and then r²SCAN and then HSE06, with its answer to a field (122 atoms): 3,070 s on 16 vCPUs (AMD EPYC).", "a core hole of a slab in VASP, in PBEsol and then r²SCAN and then HSE06, 4 runs (122 atoms): 1,317 to 2,311 s each on 16 vCPUs (AMD EPYC)."]}